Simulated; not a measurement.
{"formula": "Sc2ZrN3", "space_group": "Immm", "property": "surface energy and work function", "of": {"face": "(0 1 1)", "terminations": ["half a plane of Sc, with N at 0.68 Å and Zr at 1.36 Å beneath it as cut", "half a plane of Sc, with N at 0.69 Å and Sc at 1.37 Å beneath it as cut"]}, "method": {"name": "r²SCAN on a slab", "program": "dft", "known_error": "In our r²SCAN tests, work functions were 0.2 eV too low on average and up to 0.7 (37 faces of 16 crystals), and five elements' mean surface energies within 21% of measurement; compounds' are untested."}, "notes": ["The surface stress is rough: in our test on one face of a metal, it went from 0.8 to 1.9 N/m with the mesh and the thickness.", "The cut leaves half of one plane on each side, and a face that ends in a whole plane can have very different values.", "The cut breaks 26.5 Sc–Zr (3.19 to 3.20 Å), 23.5 Sc–N (2.26 to 2.27 Å), 20.6 Sc–Sc (3.19 to 3.22 Å) and 5.9 Zr–N (2.26 Å) bonds per nm², for the two new faces together.", "The slab's two sides differ, so its energy and stress are their means, and any pair of numbers is in the order of the terminations.", "The slab is bare and stoichiometric. A learned potential (PET-OMat) chose its cut and starting positions, from which r²SCAN relaxed it, with its middle held. A reconstruction may have been missed, and no other thickness was tried."], "structure": {"cell": {"a": 3.202, "b": 4.521, "c": 9.598}, "sites": [["Sc", "4i", 0, 0, 0.3322], ["Zr", "2a", 0, 0, 0], ["N", "2d", 0.5, 0, 0.5], ["N", "4j", 0.5, 0, 0.1659]], "relaxed_in": "r²SCAN", "starting_structure": "a calculated one from the Alexandria database", "slab": {"atoms": 48, "thickness_A": 16.4, "surface_cell": {"a": 5.54, "b": 6.4, "gamma": 106.8}}}, "values": {"mean_surface_energy_J_per_m2": 2.55, "work_function_eV": [2.54, 2.24], "mean_tensile_surface_stress_averaged_over_directions_N_per_m": 0.2, "outer_atoms_move_out_from_slab_middle_A": [{"Sc": -0.14}, {"Sc": -0.12}]}, "ground_state": {"method": "r²SCAN", "program": "dft", "energy_above_hull_meV_per_atom": 0, "magnetic_order": "none"}, "notes_on_the_results": {"notes": ["Another cut of this face gives 2.69 J/m², as the mean of its two sides.", "Another cut of this face gives 2.68 J/m²."]}, "run_times": {"this_property": ["The learned potential PET-OMat, first guess at the structure, which DFT may not use (6 atoms): 8 s on 4 vCPUs (AMD EPYC).", "The learned potential PET-OMat, screening and relaxations of candidate slabs, 3 runs (at most 112 atoms): from 25 s (1 face) to 3.5 min (14 faces) on 16 vCPUs (AMD EPYC), summing to 4.4 min.", "r²SCAN relaxation in a fixed cell (30 atoms, 64 k-points, cell with vacuum, 6 steps): 29 s on 16 vCPUs (AMD EPYC).", "r²SCAN single point (30 atoms, 144 k-points, cell with vacuum): 29 s on 16 vCPUs (AMD EPYC).", "r²SCAN single point (6 atoms, 4,176 k-points): 28 s on 4 vCPUs (Intel Xeon 6975P-C).", "r²SCAN relaxation in a fixed cell, 4 runs (cell with vacuum): from 46 s (36 atoms, 48 k-points, 6 steps) to 2.9 min (48 atoms, 42 k-points, 6 steps) on 16 vCPUs, summing to 5.9 min.", "r²SCAN single point, 6 runs: from 26 s (36 atoms, 108 k-points, cell with vacuum) to 92 s (48 atoms, 90 k-points, cell with vacuum) on 16 vCPUs, summing to 5.0 min.", "r²SCAN single point (6 atoms, 2,720 k-points): 48 s on 4 vCPUs (AMD EPYC).", "Together these used 4.4 vCPU-hours.", "These runs were for 5 cuts of its faces together."]}}